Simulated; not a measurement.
{"formula": "La3ZnIn2", "space_group": "P4/mmm", "property": "relaxed structure and formation energy", "method": {"name": "r²SCAN", "program": "dft", "known_error": "On alloys and other crystals with few anions or none in our tests, it missed measured formation enthalpies by 0.05 eV per atom and volumes by 1.5% on average. Its competing phases and elements may have used one too. Put on one zero, their energies agreed within 0.13 meV per atom in nine of ten, but about one magnetic run in fifty ended in another state."}, "notes": ["A learned potential took the relaxation's first steps, and DFT finished it. No distortion of lower symmetry was looked for, except any that an order of spins or orbitals brings, so the crystal may be unstable against one.", "The hull is built from a list of measured and predicted phases of these elements, in the same method. Most of those were relaxed by a learned potential and then loosely by DFT, which in a few left the potential's cell as it was.", "The states at the Fermi level are averaged over about 0.1 eV.", "A label such as La1 counts that element's sites, in the structure's order.", "The formation energy is relative to double hcp La, hcp Zn and tetragonal In.", "Our list of phases has no other structure of this formula, so none was compared."], "values": {"formation_energy_eV_per_atom": -0.541, "energy_above_hull_meV_per_atom": 16, "cohesive_energy_eV_per_atom": 3.55, "band_gap_eV": 0.0, "states_at_fermi_level_per_eV_per_atom": 0.7, "unenhanced_sommerfeld_coefficient_mJ_per_K2_per_mol_of_atoms": 1.65, "density_g_per_cm3": 6.69, "volume_Å3_per_atom": 29.45, "magnetic_order": "none", "dimensions_of_bonding": 3, "is_polar": false, "nearest_neighbours_Å": {"La–Zn": 3.25, "La–In": 3.42}, "neighbours": {"La1": "8 In at 3.45 Å and 4 La at 3.83 Å", "La2": "4 Zn at 3.25 Å, 4 In at 3.42 Å and 5 La (1 at 3.58 and 4 at 3.83 Å)", "Zn": "8 La at 3.25 Å [cube]", "In": "8 La (4 at 3.42 and 4 at 3.45 Å)"}, "shortest_distances_of_other_pairs_Å": {"Zn–Zn": 3.83, "In–In": 3.83, "Zn–In": 3.89}, "lowest_mixture_of_other_formulas": [{"formula": "LaIn", "space_group": "I4/mmm", "share_of_atoms": 0.417, "formation_energy_eV_per_atom": -0.66, "structure_is_from": "our own calculations"}, {"formula": "La5In3", "space_group": "I4/mcm", "share_of_atoms": 0.333, "formation_energy_eV_per_atom": -0.547, "structure_is_by_analogy": true}, {"formula": "LaZn2", "space_group": "Imma", "share_of_atoms": 0.25, "formation_energy_eV_per_atom": -0.4, "structure_is_from": "the Materials Project"}], "energy_above_that_mixture_meV_per_atom": 16}, "structure": {"cell": {"a": 3.829, "c": 12.054}, "sites": [["La", "1a", 0, 0, 0], ["La", "2g", 0, 0, 0.3513], ["Zn", "1d", 0.5, 0.5, 0.5], ["In", "2h", 0.5, 0.5, 0.1774]], "relaxed_in": "r²SCAN", "before_relaxation": {"source": "a calculated one from the Alexandria database", "space_group": "P4/mmm", "cell": {"a": 3.828, "c": 12.067}, "sites": [["La", "1a", 0, 0, 0], ["La", "2g", 0, 0, 0.3511], ["Zn", "1d", 0.5, 0.5, 0.5], ["In", "2h", 0.5, 0.5, 0.1774]]}}, "notes_on_the_results": {"notes": ["The relaxed crystal is itself among the listed phases, one from Alexandria.", "No lower state came from starting with parallel or opposed spins."]}, "run_times": {"relaxation_and_ground_state": ["The learned potential PET-MAD, first guess at the structure, which DFT may not use (6 atoms): 15 s on 4 vCPUs (AMD EPYC).", "r²SCAN single point, 12 runs: from 8 s (6 atoms, 243 k-points, light settings) to 26 s (6 atoms, 243 k-points, spin-polarised, light settings) on 4 vCPUs (AMD EPYC), summing to 2.8 min.", "r²SCAN relaxation (6 atoms, 196 k-points, 5 steps): 17 s on 4 vCPUs (AMD EPYC).", "r²SCAN single point with band energies (6 atoms, 256 k-points, bands at 126 k-points): 17 s on 4 vCPUs (AMD EPYC).", "Together these used 15 vCPU-minutes."]}}